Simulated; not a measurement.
{"material": "RuAl on AlP(110)", "family": "semiconductors under one contact", "design": {"semiconductor": "AlP", "face": "(110)", "contact": "RuAl"}, "name": "RuAl on AlP(110)", "semiconductor": "AlP", "semiconductor_face": "(110)", "contact": "RuAl", "contact_structure": "CsCl type", "contact_space_group": "Pm-3m", "spin": "none, so any magnetic order is left out", "terminating_element": null, "segregated_element": null, "method": "Periodic cells of alternating semiconductor and contact, each with two interfaces and its own orientation of the contact, which takes the strain. The learned potential PET-MAD chose each cell's endings and arrangement. Our DFT code then relaxed all but the semiconductor's middle in r²SCAN (PAW, 480 eV). A barrier joins r²SCAN's Fermi level to the bulk's HSE06 band edges through the electrostatic potential in that middle, with spin–orbit coupling in the valence edge. It and the interface energy are means of the cell's two interfaces. The interface energy is against the bulk semiconductor and the strained contact, whose strain energy is the learned potential's, at the chemical potentials given, which are in the middle of any range that is left free, and against the pure element for any added atoms. That with no reservoir has each cell at the potentials that favour it least, of those that the two crystals allow. A relaxation has settled once its forces are under 0.12 eV/Å and the next step promises under 0.03 eV, or once they are under 0.35 eV/Å and two steps have gained under 0.03 eV.", "check_against_measurements": {"summary": "The calculated electron barriers were compared with 84 published values, for cleanly laid metals and a few silicides on 16 semiconductors, and their difference between two semiconductors under one contact was 0.42 eV off (root mean square), or 0.38 eV without two partly finished cases. Diamond, SiC, GaN and ZnO were then set aside, as their barriers had been 0.6 to 1.2 eV off in separate checks of changing the contact, and on the other eleven it was 0.30 eV off, against 0.58 eV for predicting none, with barriers that were 0.16 eV too low on average, and nearly 0.4 eV on ZnS, ZnTe and CdTe. The difference between two contacts on one III–V crystal was worse than predicting none, and so was that between two nitrides or other such compounds on Si or Ge. On Ge, counting a later comparison, six of the seven contacts that were calculated under 0.35 eV measure 0.49 to 0.60. The ordered alloys, InAs, GaSb, AlSb, AlP, BP, BAs, BeTe, CdSe, the polar faces of CdS, compound contacts on any of these but Si and Ge, hole barriers, interface energies and the effect of changing the face are unchecked.", "properties": {"electron barrier": {"bar": "missed, with an error in a change of 0.42 eV, against a bar of 0.40 and 1.50 for predicting no change, once two partly finished cases are counted", "least_change_taken_as_resolved": "0.45 eV"}}, "failed": {"a barrier's change between two contacts on one III–V crystal": "an error in a change of 0.22 eV, against a bar of 0.40 and 0.17 for predicting no change", "a barrier's change between two nitrides or other such compounds on Si or Ge": "an error in a change of 0.36 eV, against a bar of 0.40 and 0.26 for predicting no change"}}, "notes": ["every interface is clean and at 0 K; the search lets the outer 3 to 4 Å of each crystal mix, which for a reactive metal can take up most or all of the contact, as that may be only 11 Å thick", "the search is short and can miss the lowest arrangement, and the barriers have no image lowering or band bending", "the k-mesh is shifted to leave out the zone's centre, so states at a band's very edge aren't sampled; a negative barrier means that the Fermi level lies in the band, and its size is rough", "VASP supplied the band edges' small steps from the k-mesh to the true extrema, and the spin–orbit shift"], "electron_barrier_eV": 0.9, "hole_barrier_eV": 1.36, "hse06_band_gap_eV": 2.26, "interface_energy_J_per_m2": 0.93, "interface_energy_with_no_reservoir_J_per_m2": 1.48, "values_are": "means over the cells", "cells_without_a_result": 0, "barrier_standard_error_eV": 0.08, "barrier_standard_error_is": "from the 0.14 eV by which such a contact's cells usually scatter", "chemical_potentials_against_the_elements_eV": {"Al": -0.71, "P": -0.78, "Ru": -0.71}, "cells": [{"contact_face": "(100)", "contact_strains_percent": [5.9, -0.1], "area_angstrom2": 84.7, "formula": "Al96P62Ru45", "electron_barrier_eV": 0.96, "hole_barrier_eV": 1.3, "interface_energy_J_per_m2": 0.8, "k_mesh": [4, 4, 1], "largest_force_eV_per_angstrom": 0.053, "relaxation_settled": true, "thickest_mixed_layer_angstrom": 0.0, "contact_atoms": 81, "contact_atoms_over_3.6_angstrom_from_the_semiconductors": 45, "structure_from_the_learned_potential": {"lattice_angstrom": [[7.738, 5.472, 0.0], [-7.738, 5.472, 0.0], [-4.328, -0.626, 42.064]], "species": ["Ru", "Ru", "Ru", "Ru", "Ru", "Ru", "Ru", "Ru", "Ru", "Al", "Al", "Al", "Al", "Al", "Al", "Al", "Al", "Al", "Ru", "Ru", "Ru", "Ru", "Ru", "Ru", "Ru", "Ru", "Ru", "P", "P", "P", "P", "P", "Al", "Al", "Al", "Al", "Al", "Al", "Al", "Al", "P", "P", "P", "P", "P", "P", "Al", "P", "P", "Al", "Al", "Al", "Al", "Al", "Al", "Al", "P", "P", "P", "P", "Al", "P", "Al", "P", "Al", "P", "Al", "P", "Al", "P", "Al", "P", "Al", "P", "Al", "P", "Al", "P", "Al", "P", "Al", "P", "Al", "P", "Al", "P", "Al", "P", "Al", "P", "Al", "P", "Al", "P", "Al", "P", "Al", "P", "Al", "P", "Al", "P", "Al", "P", "Al", "P", "Al", "P", "Al", "P", "Al", "P", "Al", "P", "Al", "P", "P", "P", "P", "P", "Al", "Al", "Al", "Al", "Al", "Al", "Al", "P", "P", "Al", "P", "P", "P", "P", "P", "P", "Al", "Al", "Al", "Al", "Al", "Al", "Al", "Al", "P", "P", "P", "P", "P", "Ru", "Ru", "Ru", "Ru", "Ru", "Ru", "Ru", "Ru", "Ru", "Al", "Al", "Al", "Al", "Al", "Al", "Al", "Al", "Al", "Ru", "Ru", "Ru", "Ru", "Ru", "Ru", "Ru", "Ru", "Ru", "Al", "Al", "Al", "Al", "Al", "Al", "Al", "Al", "Al", "Ru", "Ru", "Ru", "Ru", "Ru", "Ru", "Ru", "Ru", "Ru", "Al", "Al", "Al", "Al", "Al", "Al", "Al", "Al", "Al"], "cartesian_positions_angstrom": [[1.408, 9.488, -18.11], [-2.89, 8.887, -18.104], [2.261, 5.232, -18.103], [-2.034, 4.631, -18.099], [3.98, 7.662, -18.1], [-0.318, 7.058, -18.099], [6.549, 5.835, -18.099], [0.539, 2.811, -18.095], [-4.613, 6.442, -18.086], [1.833, 7.356, -16.775], [-6.776, 6.145, -16.766], [-1.626, 2.508, -16.76], [2.704, 3.111, -16.755], [-2.464, 6.762, -16.74], [-0.746, 9.176, -16.704], [-4.162, 4.308, -16.691], [0.109, 4.946, -16.684], [4.399, 5.537, -16.686], [1.459, 9.476, -15.14], [6.548, 5.919, -15.102], [0.527, 2.734, -15.095], [2.233, 5.227, -15.088], [-2.028, 4.662, -15.079], [-2.912, 8.791, -15.082], [-4.638, 6.514, -15.06], [3.965, 7.62, -15.051], [-0.287, 7.087, -15.049], [-6.757, 6.038, -14.101], [2.606, 3.154, -14.048], [-1.709, 2.524, -14.01], [1.841, 7.34, -13.97], [-2.35, 6.797, -13.887], [-0.7, 9.323, -13.82], [-4.138, 4.38, -13.784], [0.105, 4.941, -13.753], [4.406, 5.38, -13.716], [2.102, 3.054, -11.662], [1.891, 8.066, -11.621], [-1.863, 2.875, -11.616], [-2.096, 7.987, -11.592], [-0.117, 9.294, -11.538], [0.068, 4.243, -11.506], [4.084, 4.321, -11.512], [-3.945, 4.011, -11.492], [-5.808, 6.882, -9.866], [5.871, 6.905, -9.713], [-0.012, 10.932, -9.783], [1.964, 6.813, -9.62], [-2.001, 6.756, -9.607], [-3.944, 5.451, -9.635], [0.011, 5.521, -9.563], [3.953, 5.548, -9.557], [1.936, 2.711, -7.814], [-1.93, 8.221, -7.737], [-1.913, 2.759, -7.739], [1.926, 8.224, -7.726], [0.005, 9.607, -7.786], [-3.879, 4.095, -7.709], [3.872, 4.094, -7.71], [0.023, 4.099, -7.695], [-3.865, 5.482, -5.795], [1.932, 6.847, -5.8], [0.003, -0.001, -5.819], [-1.922, 6.845, -5.805], [0.009, 5.478, -5.781], [-1.936, 1.367, -5.816], [3.863, 5.476, -5.79], [1.938, 1.373, -5.839], [-1.935, 8.208, -3.869], [-3.869, 4.104, -3.869], [1.935, 2.736, -3.869], [0.0, 9.576, -3.869], [1.935, 8.208, -3.869], [0.0, 4.104, -3.869], [-1.935, 2.736, -3.869], [3.869, 4.104, -3.869], [-7.738, 5.472, -1.935], [-1.935, 6.84, -1.935], [3.869, 5.472, -1.935], [1.935, 1.368, -1.935], [-3.869, 5.472, -1.935], [1.935, 6.84, -1.935], [0.0, 5.472, -1.935], [-1.935, 1.368, -1.935], [1.935, 2.736, 0.0], [0.0, 9.576, 0.0], [-1.935, 2.736, 0.0], [3.869, 4.104, 0.0], [-1.935, 8.208, 0.0], [-3.869, 4.104, 0.0], [1.935, 8.208, 0.0], [0.0, 4.104, 0.0], [3.869, 5.472, 1.935], [1.935, 1.368, 1.935], [0.0, 5.472, 1.935], [-1.935, 1.368, 1.935], [-7.738, 5.472, 1.935], [-1.935, 6.84, 1.935], [-3.869, 5.472, 1.935], [1.935, 6.84, 1.935], [-1.935, 2.736, 3.869], [3.869, 4.104, 3.869], [1.935, 8.208, 3.869], [0.0, 4.104, 3.869], [1.935, 2.736, 3.869], [0.0, 9.576, 3.869], [-1.935, 8.208, 3.869], [-3.869, 4.104, 3.869], [0.003, 5.475, 5.784], [-1.941, 1.363, 5.814], [-3.87, 5.478, 5.798], [1.925, 6.843, 5.799], [3.857, 5.473, 5.792], [-5.806, 6.841, 5.838], [-0.003, -0.004, 5.82], [-1.928, 6.841, 5.804], [0.011, 4.09, 7.694], [3.862, 4.086, 7.707], [-3.891, 4.086, 7.71], [-0.006, 9.6, 7.785], [1.914, 8.215, 7.728], [-1.924, 2.75, 7.74], [-1.94, 8.213, 7.739], [1.926, 2.703, 7.815], [3.936, 5.537, 9.556], [-0.006, 5.507, 9.566], [-3.96, 5.438, 9.637], [-2.016, 6.744, 9.606], [1.947, 6.8, 9.619], [-0.025, 10.921, 9.784], [5.856, 6.892, 9.71], [-5.822, 6.87, 9.863], [-3.962, 3.995, 11.492], [0.049, 4.225, 11.506], [4.067, 4.308, 11.511], [-0.133, 9.279, 11.536], [-2.113, 7.973, 11.592], [-1.882, 2.856, 11.614], [1.874, 8.052, 11.619], [2.086, 3.042, 11.658], [4.388, 5.357, 13.718], [0.088, 4.923, 13.752], [-4.152, 4.362, 13.783], [-0.719, 9.307, 13.82], [-2.369, 6.781, 13.883], [1.824, 7.322, 13.966], [-1.728, 2.506, 14.008], [2.585, 3.134, 14.044], [-6.774, 6.017, 14.095], [-0.305, 7.069, 15.052], [3.947, 7.602, 15.055], [-4.656, 6.495, 15.064], [-2.933, 8.77, 15.087], [-2.046, 4.642, 15.085], [2.214, 5.207, 15.093], [0.508, 2.716, 15.099], [6.53, 5.903, 15.106], [1.441, 9.458, 15.145], [4.379, 5.518, 16.69], [0.09, 4.927, 16.689], [-4.181, 4.289, 16.696], [-0.766, 9.157, 16.708], [-2.484, 6.744, 16.744], [2.684, 3.093, 16.76], [-1.646, 2.49, 16.764], [-6.796, 6.127, 16.769], [1.813, 7.337, 16.779], [-4.635, 6.424, 18.091], [0.517, 2.792, 18.1], [6.527, 5.817, 18.104], [-0.34, 7.04, 18.104], [3.958, 7.643, 18.105], [-2.056, 4.612, 18.104], [2.238, 5.214, 18.11], [-2.912, 8.87, 18.109], [1.386, 9.47, 18.115], [-2.494, 6.738, 19.587], [-0.766, 9.168, 19.585], [-6.795, 6.132, 19.586], [0.088, 4.913, 19.582], [1.809, 7.343, 19.596], [-4.206, 4.303, 19.58], [2.67, 3.082, 19.587], [4.383, 5.521, 19.584], [-1.629, 2.478, 19.589], [-0.343, 7.04, 21.034], [1.378, 9.474, 21.035], [-4.644, 6.43, 21.03], [2.234, 5.214, 21.036], [3.957, 7.649, 21.036], [-2.063, 4.607, 21.033], [-2.921, 8.866, 21.033], [6.534, 5.822, 21.038], [0.518, 2.785, 21.032], [-2.496, 6.735, 22.472], [-0.769, 9.167, 22.488], [-6.796, 6.131, 22.48], [0.081, 4.913, 22.484], [1.807, 7.344, 22.48], [-4.214, 4.305, 22.486], [2.67, 3.086, 22.484], [4.381, 5.525, 22.482], [-1.631, 2.475, 22.481]]}, "structure_relaxed_in_r2scan": {"lattice_angstrom": [[7.738, 5.472, 0.0], [-7.738, 5.472, 0.0], [-4.323, -0.626, 42.071]], "species": ["Ru", "Ru", "Ru", "Ru", "Ru", "Ru", "Ru", "Ru", "Ru", "Al", "Al", "Al", "Al", "Al", "Al", "Al", "Al", "Al", "Ru", "Ru", "Ru", "Ru", "Ru", "Ru", "Ru", "Ru", "Ru", "P", "P", "P", "P", "P", "Al", "Al", "Al", "Al", "Al", "Al", "Al", "Al", "P", "P", "P", "P", "P", "P", "Al", "P", "P", "Al", "Al", "Al", "Al", "Al", "Al", "Al", "P", "P", "P", "P", "Al", "P", "Al", "P", "Al", "P", "Al", "P", "Al", "P", "Al", "P", "Al", "P", "Al", "P", "Al", "P", "Al", "P", "Al", "P", "Al", "P", "Al", "P", "Al", "P", "Al", "P", "Al", "P", "Al", "P", "Al", "P", "Al", "P", "Al", "P", "Al", "P", "Al", "P", "Al", "P", "Al", "P", "Al", "P", "Al", "P", "Al", "P", "Al", "P", "P", "P", "P", "P", "Al", "Al", "Al", "Al", "Al", "Al", "Al", "P", "P", "Al", "P", "P", "P", "P", "P", "P", "Al", "Al", "Al", "Al", "Al", "Al", "Al", "Al", "P", "P", "P", "P", "P", "Ru", "Ru", "Ru", "Ru", "Ru", "Ru", "Ru", "Ru", "Ru", "Al", "Al", "Al", "Al", "Al", "Al", "Al", "Al", "Al", "Ru", "Ru", "Ru", "Ru", "Ru", "Ru", "Ru", "Ru", "Ru", "Al", "Al", "Al", "Al", "Al", "Al", "Al", "Al", "Al", "Ru", "Ru", "Ru", "Ru", "Ru", "Ru", "Ru", "Ru", "Ru", "Al", "Al", "Al", "Al", "Al", "Al", "Al", "Al", "Al"], "cartesian_positions_angstrom": [[1.411, 9.5, -18.13], [-2.887, 8.895, -18.119], [2.255, 5.224, -18.127], [-2.028, 4.64, -18.121], [3.982, 7.665, -18.134], [-0.32, 7.06, -18.129], [6.551, 5.838, -18.114], [0.544, 2.817, -18.104], [-4.613, 6.442, -18.1], [1.833, 7.35, -16.777], [-6.774, 6.153, -16.761], [-1.632, 2.526, -16.75], [2.706, 3.111, -16.749], [-2.458, 6.761, -16.728], [-0.742, 9.174, -16.71], [-4.148, 4.304, -16.693], [0.105, 4.95, -16.681], [4.39, 5.545, -16.692], [1.479, 9.456, -15.156], [6.526, 5.937, -15.11], [0.51, 2.737, -15.06], [2.233, 5.236, -15.098], [-2.027, 4.671, -15.071], [-2.903, 8.795, -15.086], [-4.618, 6.519, -15.036], [3.944, 7.623, -15.07], [-0.283, 7.1, -15.068], [-6.757, 6.036, -14.161], [2.626, 3.165, -14.056], [-1.742, 2.513, -13.99], [1.84, 7.327, -13.921], [-2.32, 6.816, -13.838], [-0.686, 9.336, -13.831], [-4.134, 4.365, -13.784], [0.107, 4.994, -13.75], [4.4, 5.399, -13.717], [2.097, 3.064, -11.663], [1.869, 8.045, -11.595], [-1.857, 2.876, -11.605], [-2.117, 7.972, -11.583], [-0.135, 9.278, -11.544], [0.067, 4.256, -11.523], [4.077, 4.333, -11.528], [-3.955, 3.981, -11.502], [-5.81, 6.88, -9.879], [5.871, 6.902, -9.713], [-0.016, 10.922, -9.803], [1.958, 6.805, -9.601], [-2.007, 6.75, -9.594], [-3.947, 5.442, -9.657], [0.005, 5.517, -9.569], [3.949, 5.546, -9.564], [1.936, 2.71, -7.826], [-1.93, 8.22, -7.737], [-1.919, 2.753, -7.743], [1.924, 8.224, -7.721], [0.004, 9.608, -7.796], [-3.883, 4.094, -7.719], [3.872, 4.092, -7.714], [0.016, 4.092, -7.703], [-3.867, 5.478, -5.803], [1.931, 6.844, -5.796], [0.003, -0.003, -5.825], [-1.924, 6.844, -5.803], [0.008, 5.474, -5.789], [-1.937, 1.366, -5.814], [3.863, 5.472, -5.795], [1.937, 1.375, -5.842], [-1.935, 8.208, -3.869], [-3.869, 4.104, -3.869], [1.935, 2.736, -3.869], [0.0, 9.576, -3.869], [1.935, 8.208, -3.869], [0.0, 4.104, -3.869], [-1.935, 2.736, -3.869], [3.869, 4.104, -3.869], [-7.738, 5.472, -1.935], [-1.935, 6.84, -1.935], [3.869, 5.472, -1.935], [1.935, 1.368, -1.935], [-3.869, 5.472, -1.935], [1.935, 6.84, -1.935], [0.0, 5.472, -1.935], [-1.935, 1.368, -1.935], [1.935, 2.736, 0.0], [0.0, 9.576, 0.0], [-1.935, 2.736, 0.0], [3.869, 4.104, 0.0], [-1.935, 8.208, 0.0], [-3.869, 4.104, 0.0], [1.935, 8.208, 0.0], [0.0, 4.104, 0.0], [3.869, 5.472, 1.935], [1.935, 1.368, 1.935], [0.0, 5.472, 1.935], [-1.935, 1.368, 1.935], [-7.738, 5.472, 1.935], [-1.935, 6.84, 1.935], [-3.869, 5.472, 1.935], [1.935, 6.84, 1.935], [-1.935, 2.736, 3.869], [3.869, 4.104, 3.869], [1.935, 8.208, 3.869], [0.0, 4.104, 3.869], [1.935, 2.736, 3.869], [0.0, 9.576, 3.869], [-1.935, 8.208, 3.869], [-3.869, 4.104, 3.869], [0.003, 5.472, 5.79], [-1.942, 1.364, 5.814], [-3.872, 5.476, 5.804], [1.927, 6.842, 5.795], [3.859, 5.47, 5.796], [-5.806, 6.845, 5.842], [-0.002, -0.005, 5.826], [-1.929, 6.842, 5.803], [0.008, 4.088, 7.703], [3.864, 4.088, 7.714], [-3.892, 4.09, 7.72], [-0.004, 9.605, 7.796], [1.915, 8.22, 7.722], [-1.927, 2.749, 7.744], [-1.938, 8.216, 7.737], [1.928, 2.706, 7.826], [3.937, 5.539, 9.566], [-0.007, 5.51, 9.571], [-3.958, 5.435, 9.659], [-2.019, 6.743, 9.593], [1.945, 6.799, 9.601], [-0.028, 10.916, 9.806], [5.858, 6.895, 9.713], [-5.822, 6.874, 9.878], [-3.972, 3.972, 11.503], [0.052, 4.246, 11.524], [4.06, 4.323, 11.527], [-0.152, 9.27, 11.546], [-2.134, 7.961, 11.584], [-1.873, 2.867, 11.607], [1.852, 8.036, 11.596], [2.082, 3.054, 11.664], [4.382, 5.385, 13.718], [0.088, 4.981, 13.751], [-4.151, 4.353, 13.785], [-0.709, 9.324, 13.832], [-2.34, 6.803, 13.838], [1.821, 7.313, 13.92], [-1.764, 2.499, 13.99], [2.608, 3.151, 14.056], [-6.776, 6.023, 14.161], [-0.303, 7.086, 15.067], [3.924, 7.608, 15.072], [-4.636, 6.505, 15.041], [-2.923, 8.781, 15.088], [-2.046, 4.658, 15.073], [2.214, 5.221, 15.1], [0.492, 2.723, 15.062], [6.506, 5.924, 15.112], [1.458, 9.443, 15.153], [4.369, 5.531, 16.695], [0.085, 4.934, 16.684], [-4.17, 4.288, 16.693], [-0.763, 9.159, 16.71], [-2.479, 6.745, 16.73], [2.682, 3.097, 16.752], [-1.654, 2.509, 16.751], [-6.797, 6.136, 16.762], [1.813, 7.335, 16.778], [-4.636, 6.427, 18.101], [0.52, 2.801, 18.105], [6.527, 5.821, 18.117], [-0.34, 7.044, 18.129], [3.961, 7.648, 18.134], [-2.051, 4.622, 18.122], [2.234, 5.21, 18.132], [-2.911, 8.879, 18.122], [1.388, 9.484, 18.128], [-2.497, 6.747, 19.592], [-0.762, 9.172, 19.587], [-6.798, 6.144, 19.588], [0.087, 4.915, 19.588], [1.813, 7.349, 19.601], [-4.202, 4.308, 19.581], [2.677, 3.08, 19.589], [4.382, 5.528, 19.591], [-1.62, 2.483, 19.589], [-0.339, 7.044, 21.036], [1.382, 9.482, 21.033], [-4.644, 6.431, 21.029], [2.238, 5.214, 21.042], [3.966, 7.658, 21.042], [-2.061, 4.609, 21.036], [-2.917, 8.874, 21.036], [6.537, 5.822, 21.036], [0.524, 2.794, 21.035], [-2.494, 6.739, 22.472], [-0.759, 9.172, 22.488], [-6.8, 6.14, 22.482], [0.082, 4.915, 22.486], [1.816, 7.351, 22.482], [-4.212, 4.308, 22.486], [2.678, 3.088, 22.484], [4.383, 5.536, 22.484], [-1.619, 2.47, 22.482]]}}, {"contact_face": "(100)", "contact_strains_percent": [2.6, -3.3], "area_angstrom2": 105.9, "formula": "Al122P70Ru60", "electron_barrier_eV": 0.81, "hole_barrier_eV": 1.44, "interface_energy_J_per_m2": 0.92, "k_mesh": [4, 2, 1], "largest_force_eV_per_angstrom": 0.065, "relaxation_settled": true, "thickest_mixed_layer_angstrom": 0.0, "contact_atoms": 108, "contact_atoms_over_3.6_angstrom_from_the_semiconductors": 60, "structure_from_the_learned_potential": {"lattice_angstrom": [[-7.738, 5.472, 0.0], [-3.869, -10.944, 0.0], [-0.023, -6.406, 40.299]], "species": ["Ru", "Ru", "Ru", "Ru", "Ru", "Ru", "Ru", "Ru", "Ru", "Ru", "Ru", "Ru", "Al", "Al", "Al", "Al", "Al", "Al", "Al", "Al", "Al", "Al", "Al", "Al", "Ru", "Ru", "Ru", "Ru", "Ru", "Ru", "Ru", "Ru", "Ru", "Ru", "Ru", "Ru", "P", "P", "P", "P", "P", "Al", "Al", "Al", "Al", "Al", "Al", "Al", "Al", "P", "P", "Al", "Al", "Al", "Al", "P", "P", "P", "P", "P", "P", "P", "P", "Al", "Al", "Al", "Al", "Al", "Al", "Al", "Al", "Al", "Al", "P", "P", "P", "P", "P", "Al", "P", "Al", "P", "Al", "P", "Al", "P", "Al", "P", "Al", "P", "Al", "P", "Al", "P", "Al", "P", "Al", "P", "Al", "P", "Al", "P", "Al", "P", "Al", "P", "Al", "P", "Al", "P", "Al", "P", "Al", "P", "Al", "P", "Al", "P", "Al", "P", "Al", "P", "Al", "P", "Al", "P", "Al", "P", "Al", "P", "Al", "P", "Al", "P", "Al", "P", "Al", "P", "Al", "P", "Al", "P", "Al", "P", "Al", "P", "Al", "P", "P", "P", "P", "Al", "P", "Al", "Al", "Al", "Al", "P", "P", "P", "Al", "Al", "Al", "P", "Al", "P", "P", "Al", "Al", "Al", "Al", "Al", "Al", "Al", "Al", "P", "P", "P", "P", "P", "Ru", "Ru", "Ru", "Ru", "Ru", "Ru", "Ru", "Ru", "Ru", "Ru", "Ru", "Ru", "Al", "Al", "Al", "Al", "Al", "Al", "Al", "Al", "Al", "Al", "Al", "Al", "Ru", "Ru", "Ru", "Ru", "Ru", "Ru", "Ru", "Ru", "Ru", "Ru", "Ru", "Ru", "Al", "Al", "Al", "Al", "Al", "Al", "Al", "Al", "Al", "Al", "Al", "Al", "Ru", "Ru", "Ru", "Ru", "Ru", "Ru", "Ru", "Ru", "Ru", "Ru", "Ru", "Ru", "Al", "Al", "Al", "Al", "Al", "Al", "Al", "Al", "Al", "Al", "Al", "Al"], "cartesian_positions_angstrom": [[-1.735, -1.546, -18.144], [-3.649, -7.012, -18.127], [-6.553, 3.016, -18.134], [-8.48, -2.455, -18.121], [-7.528, 0.26, -18.125], [-3.65, 2.092, -18.124], [-4.622, -0.654, -18.117], [-6.544, -6.116, -18.113], [-4.623, -9.775, -18.123], [-9.452, -5.216, -18.118], [-2.707, -4.285, -18.11], [-5.584, -3.373, -18.068], [-8.495, 2.108, -16.734], [-10.422, -3.388, -16.725], [-5.604, 1.199, -16.724], [-5.562, -7.96, -16.714], [-7.515, -4.29, -16.696], [-7.526, 4.819, -16.674], [-2.703, 0.274, -16.657], [-9.457, -0.628, -16.65], [-8.469, -7.045, -16.651], [-6.548, -1.558, -16.618], [-4.627, -5.184, -16.616], [-3.67, -2.467, -16.607], [-1.681, -1.594, -15.147], [-4.694, -0.55, -15.097], [-3.633, -7.126, -15.093], [-7.537, 0.406, -15.091], [-8.504, -2.526, -15.087], [-6.493, -6.124, -15.069], [-9.454, -5.175, -15.069], [-3.637, 2.076, -15.033], [-2.679, -4.295, -15.036], [-6.529, 2.982, -15.033], [-4.596, -9.767, -15.0], [-5.649, -3.393, -14.775], [-5.653, -7.998, -13.957], [-7.585, -4.399, -13.902], [-10.403, -3.41, -13.892], [-8.629, 2.118, -13.882], [-5.537, 1.274, -13.815], [-6.63, -1.354, -13.762], [-9.371, -0.646, -13.724], [-3.704, -2.399, -13.71], [-8.428, -6.939, -13.708], [-2.651, 0.156, -13.688], [-7.498, 4.802, -13.665], [-4.444, -5.329, -13.614], [-6.425, -3.409, -12.09], [-3.332, -1.137, -11.743], [-7.912, -1.397, -11.675], [-9.938, -2.715, -11.632], [-1.518, -2.661, -11.596], [-5.736, 2.43, -11.557], [-5.747, -7.984, -11.549], [-3.915, -6.517, -11.528], [-7.837, -6.99, -11.432], [-7.383, 4.127, -11.413], [-5.884, -4.053, -9.822], [-1.864, 1.394, -9.724], [-1.862, -4.073, -9.706], [-9.699, -4.013, -9.663], [-5.781, 1.162, -9.615], [-3.758, -0.052, -9.678], [-7.762, -0.097, -9.655], [-7.82, -5.454, -9.65], [-3.877, -5.309, -9.58], [-7.679, 5.504, -9.568], [-5.788, 2.687, -7.751], [-5.83, -2.712, -7.811], [-5.788, -8.18, -7.764], [-1.88, -2.749, -7.73], [-9.701, -2.688, -7.703], [-3.833, -1.417, -7.759], [-7.75, -6.844, -7.738], [-3.88, -6.772, -7.718], [-7.757, -1.373, -7.695], [-7.701, 4.09, -7.691], [-3.854, -0.016, -5.817], [-5.812, -4.084, -5.852], [-7.741, -5.47, -5.801], [-5.785, 1.355, -5.801], [-7.734, 5.478, -5.781], [-1.926, -4.108, -5.799], [-3.878, -5.447, -5.774], [-1.93, 1.375, -5.833], [-7.729, 0.013, -5.778], [-9.678, -4.1, -5.807], [-5.804, -8.208, -3.869], [-3.869, -1.368, -3.869], [-5.804, -2.736, -3.869], [-7.738, -6.84, -3.869], [-9.673, -2.736, -3.869], [-7.738, 4.104, -3.869], [-1.935, -2.736, -3.869], [-3.869, -6.84, -3.869], [-5.804, 2.736, -3.869], [-7.738, -1.368, -3.869], [-3.869, -5.472, -1.935], [-1.935, 1.368, -1.935], [-3.869, 0.0, -1.935], [-5.804, -4.104, -1.935], [-7.738, 0.0, -1.935], [-9.673, -4.104, -1.935], [-7.738, 5.472, -1.935], [-1.935, -4.104, -1.935], [-7.738, -5.472, -1.935], [-5.804, 1.368, -1.935], [-1.935, -2.736, 0.0], [-3.869, -6.84, 0.0], [-5.804, -8.208, 0.0], [-3.869, -1.368, 0.0], [-5.804, 2.736, 0.0], [-7.738, -1.368, 0.0], [-9.673, -2.736, 0.0], [-7.738, 4.104, 0.0], [-5.804, -2.736, 0.0], [-7.738, -6.84, 0.0], [-7.738, 5.472, 1.935], [-1.935, -4.104, 1.935], [-3.869, -5.472, 1.935], [-1.935, 1.368, 1.935], [-7.738, -5.472, 1.935], [-5.804, 1.368, 1.935], [-7.738, 0.0, 1.935], [-9.673, -4.104, 1.935], [-3.869, 0.0, 1.935], [-5.804, -4.104, 1.935], [-9.673, -2.736, 3.869], [-7.738, 4.104, 3.869], [-1.935, -2.736, 3.869], [-3.869, -6.84, 3.869], [-5.804, -2.736, 3.869], [-7.738, -6.84, 3.869], [-5.804, 2.736, 3.869], [-7.738, -1.368, 3.869], [-5.804, -8.208, 3.869], [-3.869, -1.368, 3.869], [-7.73, -0.049, 5.824], [-9.699, -4.131, 5.769], [-7.773, 5.501, 5.774], [-1.908, -4.126, 5.769], [-3.869, 0.005, 5.819], [-5.784, -4.155, 5.81], [-7.769, -5.473, 5.846], [-5.82, 1.359, 5.802], [-3.831, -5.486, 5.799], [-1.957, 1.411, 5.798], [-7.733, -1.584, 7.681], [-7.778, 4.177, 7.733], [-3.81, -6.822, 7.765], [-5.826, -8.059, 7.652], [-3.821, -1.36, 7.783], [-1.893, -2.716, 7.643], [-5.893, 2.742, 7.717], [-9.71, -2.849, 7.725], [-5.716, -2.808, 7.742], [-7.827, -6.799, 7.875], [-1.595, -4.099, 9.481], [-5.918, 1.202, 9.496], [-3.832, 0.205, 9.608], [-7.687, -0.324, 9.625], [-3.47, -5.414, 9.659], [-5.871, -9.271, 9.594], [-0.285, 0.007, 9.697], [-9.868, -4.15, 9.743], [-5.284, -3.892, 9.807], [-8.379, -6.162, 10.146], [-6.392, -8.083, 11.681], [-1.71, -3.422, 11.731], [-4.603, -2.6, 11.755], [-5.657, -5.15, 11.777], [-6.511, 1.254, 11.774], [-3.58, -8.874, 11.792], [-8.578, -4.109, 11.828], [-7.487, -1.48, 11.88], [-2.843, -6.107, 11.947], [-0.746, -0.692, 11.954], [-5.661, 3.792, 11.967], [-3.737, 0.19, 12.018], [-7.598, -6.149, 12.846], [-2.678, -1.576, 13.067], [-5.588, -0.677, 13.103], [-4.628, -7.049, 13.104], [-8.482, 0.227, 13.101], [-4.576, 2.062, 13.14], [-7.534, 3.016, 13.137], [-1.715, 1.063, 13.162], [-9.486, -2.348, 13.158], [-10.452, -5.282, 13.156], [-6.644, -3.305, 13.168], [-3.632, -4.347, 13.216], [-5.623, -5.223, 14.676], [-6.579, -7.94, 14.684], [-8.5, -4.314, 14.686], [-3.671, -8.856, 14.718], [-6.553, 1.144, 14.72], [-4.656, -2.48, 14.725], [-1.739, -3.407, 14.741], [-5.599, 3.898, 14.766], [-3.645, 0.229, 14.783], [-0.767, -0.673, 14.792], [-7.557, -1.556, 14.792], [-2.71, -6.119, 14.801], [-7.538, -6.13, 16.137], [-4.661, -7.041, 16.178], [-7.537, 2.972, 16.189], [-4.629, 2.072, 16.184], [-6.576, -3.409, 16.187], [-2.707, -1.587, 16.192], [-9.482, -2.496, 16.192], [-10.434, -5.211, 16.19], [-1.734, 1.175, 16.197], [-5.604, -0.663, 16.194], [-8.507, 0.26, 16.203], [-3.689, -4.301, 16.211], [-3.68, -8.866, 17.69], [-8.503, -4.318, 17.686], [-5.616, -5.225, 17.688], [-0.769, -0.662, 17.69], [-5.603, 3.897, 17.685], [-6.583, -7.954, 17.685], [-1.74, -3.398, 17.702], [-6.565, 1.164, 17.697], [-3.668, 0.25, 17.697], [-2.712, -6.136, 17.692], [-7.541, -1.581, 17.694], [-4.65, -2.486, 17.7], [-10.447, -5.222, 19.182], [-7.545, -6.137, 19.176], [-4.646, -7.046, 19.181], [-7.541, 2.988, 19.187], [-4.64, 2.074, 19.188], [-1.741, 1.162, 19.193], [-8.51, 0.248, 19.184], [-5.607, -0.662, 19.187], [-2.705, -1.573, 19.186], [-9.482, -2.49, 19.177], [-6.578, -3.402, 19.186], [-3.678, -4.312, 19.188], [-3.684, -8.874, 20.678], [-8.518, -4.316, 20.673], [-5.612, -5.23, 20.675], [-0.78, -0.655, 20.683], [-5.612, 3.902, 20.676], [-6.572, -7.964, 20.68], [-1.735, -3.4, 20.673], [-6.573, 1.161, 20.68], [-3.67, 0.25, 20.685], [-2.717, -6.136, 20.669], [-7.546, -1.576, 20.667], [-4.633, -2.486, 20.674]]}, "structure_relaxed_in_r2scan": {"lattice_angstrom": [[-7.738, 5.472, 0.0], [-3.869, -10.944, 0.0], [-0.014, -6.403, 40.337]], "species": ["Ru", "Ru", "Ru", "Ru", "Ru", "Ru", "Ru", "Ru", "Ru", "Ru", "Ru", "Ru", "Al", "Al", "Al", "Al", "Al", "Al", "Al", "Al", "Al", "Al", "Al", "Al", "Ru", "Ru", "Ru", "Ru", "Ru", "Ru", "Ru", "Ru", "Ru", "Ru", "Ru", "Ru", "P", "P", "P", "P", "P", "Al", "Al", "Al", "Al", "Al", "Al", "Al", "Al", "P", "P", "Al", "Al", "Al", "Al", "P", "P", "P", "P", "P", "P", "P", "P", "Al", "Al", "Al", "Al", "Al", "Al", "Al", "Al", "Al", "Al", "P", "P", "P", "P", "P", "Al", "P", "Al", "P", "Al", "P", "Al", "P", "Al", "P", "Al", "P", "Al", "P", "Al", "P", "Al", "P", "Al", "P", "Al", "P", "Al", "P", "Al", "P", "Al", "P", "Al", "P", "Al", "P", "Al", "P", "Al", "P", "Al", "P", "Al", "P", "Al", "P", "Al", "P", "Al", "P", "Al", "P", "Al", "P", "Al", "P", "Al", "P", "Al", "P", "Al", "P", "Al", "P", "Al", "P", "Al", "P", "Al", "P", "Al", "P", "Al", "P", "P", "P", "P", "Al", "P", "Al", "Al", "Al", "Al", "P", "P", "P", "Al", "Al", "Al", "P", "Al", "P", "P", "Al", "Al", "Al", "Al", "Al", "Al", "Al", "Al", "P", "P", "P", "P", "P", "Ru", "Ru", "Ru", "Ru", "Ru", "Ru", "Ru", "Ru", "Ru", "Ru", "Ru", "Ru", "Al", "Al", "Al", "Al", "Al", "Al", "Al", "Al", "Al", "Al", "Al", "Al", "Ru", "Ru", "Ru", "Ru", "Ru", "Ru", "Ru", "Ru", "Ru", "Ru", "Ru", "Ru", "Al", "Al", "Al", "Al", "Al", "Al", "Al", "Al", "Al", "Al", "Al", "Al", "Ru", "Ru", "Ru", "Ru", "Ru", "Ru", "Ru", "Ru", "Ru", "Ru", "Ru", "Ru", "Al", "Al", "Al", "Al", "Al", "Al", "Al", "Al", "Al", "Al", "Al", "Al"], "cartesian_positions_angstrom": [[-1.743, -1.542, -18.172], [-3.656, -7.004, -18.153], [-6.559, 3.026, -18.164], [-8.485, -2.455, -18.152], [-7.536, 0.252, -18.158], [-3.655, 2.099, -18.156], [-4.632, -0.654, -18.145], [-6.554, -6.114, -18.137], [-4.632, -9.779, -18.156], [-9.455, -5.209, -18.149], [-2.718, -4.282, -18.14], [-5.591, -3.377, -18.103], [-8.501, 2.11, -16.752], [-10.438, -3.385, -16.732], [-5.609, 1.21, -16.745], [-5.565, -7.962, -16.713], [-7.513, -4.29, -16.695], [-7.523, 4.825, -16.675], [-2.714, 0.28, -16.67], [-9.467, -0.627, -16.657], [-8.476, -7.045, -16.655], [-6.55, -1.564, -16.622], [-4.64, -5.183, -16.614], [-3.684, -2.46, -16.614], [-1.678, -1.585, -15.165], [-4.7, -0.538, -15.131], [-3.641, -7.12, -15.097], [-7.535, 0.42, -15.126], [-8.509, -2.525, -15.116], [-6.496, -6.132, -15.067], [-9.448, -5.162, -15.09], [-3.649, 2.07, -15.058], [-2.682, -4.283, -15.076], [-6.537, 2.974, -15.047], [-4.596, -9.758, -15.012], [-5.665, -3.403, -14.783], [-5.68, -8.012, -13.92], [-7.591, -4.403, -13.881], [-10.414, -3.412, -13.888], [-8.644, 2.116, -13.867], [-5.517, 1.273, -13.784], [-6.64, -1.333, -13.789], [-9.351, -0.621, -13.761], [-3.724, -2.377, -13.736], [-8.454, -6.942, -13.721], [-2.653, 0.152, -13.695], [-7.489, 4.809, -13.673], [-4.423, -5.313, -13.608], [-6.468, -3.392, -12.085], [-3.288, -1.152, -11.747], [-7.939, -1.392, -11.689], [-9.934, -2.736, -11.628], [-1.473, -2.656, -11.578], [-5.732, 2.372, -11.552], [-5.743, -7.975, -11.53], [-3.909, -6.521, -11.54], [-7.846, -7.021, -11.442], [-7.335, 4.122, -11.425], [-5.891, -4.051, -9.833], [-1.866, 1.385, -9.726], [-1.852, -4.073, -9.698], [-9.698, -4.017, -9.653], [-5.778, 1.138, -9.594], [-3.751, -0.074, -9.692], [-7.766, -0.109, -9.664], [-7.822, -5.466, -9.682], [-3.875, -5.304, -9.605], [-7.676, 5.495, -9.582], [-5.78, 2.684, -7.756], [-5.83, -2.721, -7.82], [-5.786, -8.185, -7.778], [-1.875, -2.752, -7.734], [-9.703, -2.69, -7.707], [-3.832, -1.424, -7.757], [-7.746, -6.841, -7.751], [-3.882, -6.767, -7.732], [-7.757, -1.38, -7.697], [-7.696, 4.087, -7.696], [-3.852, -0.02, -5.825], [-5.811, -4.084, -5.848], [-7.739, -5.473, -5.811], [-5.782, 1.356, -5.797], [-7.734, 5.476, -5.789], [-1.923, -4.108, -5.795], [-3.877, -5.449, -5.784], [-1.93, 1.378, -5.831], [-7.726, 0.009, -5.787], [-9.678, -4.099, -5.802], [-5.804, -8.208, -3.869], [-3.869, -1.368, -3.869], [-5.804, -2.736, -3.869], [-7.738, -6.84, -3.869], [-9.673, -2.736, -3.869], [-7.738, 4.104, -3.869], [-1.935, -2.736, -3.869], [-3.869, -6.84, -3.869], [-5.804, 2.736, -3.869], [-7.738, -1.368, -3.869], [-3.869, -5.472, -1.935], [-1.935, 1.368, -1.935], [-3.869, 0.0, -1.935], [-5.804, -4.104, -1.935], [-7.738, 0.0, -1.935], [-9.673, -4.104, -1.935], [-7.738, 5.472, -1.935], [-1.935, -4.104, -1.935], [-7.738, -5.472, -1.935], [-5.804, 1.368, -1.935], [-1.935, -2.736, 0.0], [-3.869, -6.84, 0.0], [-5.804, -8.208, 0.0], [-3.869, -1.368, 0.0], [-5.804, 2.736, 0.0], [-7.738, -1.368, 0.0], [-9.673, -2.736, 0.0], [-7.738, 4.104, 0.0], [-5.804, -2.736, 0.0], [-7.738, -6.84, 0.0], [-7.738, 5.472, 1.935], [-1.935, -4.104, 1.935], [-3.869, -5.472, 1.935], [-1.935, 1.368, 1.935], [-7.738, -5.472, 1.935], [-5.804, 1.368, 1.935], [-7.738, 0.0, 1.935], [-9.673, -4.104, 1.935], [-3.869, 0.0, 1.935], [-5.804, -4.104, 1.935], [-9.673, -2.736, 3.869], [-7.738, 4.104, 3.869], [-1.935, -2.736, 3.869], [-3.869, -6.84, 3.869], [-5.804, -2.736, 3.869], [-7.738, -6.84, 3.869], [-5.804, 2.736, 3.869], [-7.738, -1.368, 3.869], [-5.804, -8.208, 3.869], [-3.869, -1.368, 3.869], [-7.721, -0.048, 5.828], [-9.692, -4.133, 5.764], [-7.771, 5.506, 5.775], [-1.903, -4.125, 5.769], [-3.864, 0.006, 5.829], [-5.78, -4.154, 5.804], [-7.764, -5.478, 5.854], [-5.813, 1.364, 5.809], [-3.826, -5.485, 5.803], [-1.956, 1.421, 5.808], [-7.722, -1.602, 7.658], [-7.772, 4.179, 7.718], [-3.797, -6.819, 7.759], [-5.82, -8.05, 7.674], [-3.816, -1.36, 7.783], [-1.885, -2.717, 7.652], [-5.893, 2.732, 7.744], [-9.707, -2.853, 7.726], [-5.7, -2.821, 7.75], [-7.833, -6.793, 7.885], [-1.545, -4.095, 9.49], [-5.925, 1.178, 9.504], [-3.822, 0.222, 9.589], [-7.681, -0.374, 9.618], [-3.418, -5.408, 9.641], [-5.854, -9.271, 9.607], [-0.267, -0.011, 9.691], [-9.885, -4.136, 9.747], [-5.231, -3.901, 9.805], [-8.422, -6.141, 10.138], [-6.375, -8.066, 11.675], [-1.704, -3.413, 11.738], [-4.606, -2.598, 11.76], [-5.682, -5.126, 11.791], [-6.539, 1.25, 11.782], [-3.564, -8.848, 11.824], [-8.596, -4.088, 11.851], [-7.464, -1.482, 11.846], [-2.844, -6.113, 11.928], [-0.749, -0.69, 11.946], [-5.671, 3.795, 11.942], [-3.761, 0.178, 11.977], [-7.614, -6.155, 12.848], [-2.678, -1.564, 13.077], [-5.6, -0.68, 13.118], [-4.632, -7.033, 13.135], [-8.491, 0.219, 13.103], [-4.58, 2.058, 13.128], [-7.531, 3.029, 13.15], [-1.726, 1.068, 13.16], [-9.487, -2.337, 13.191], [-10.463, -5.279, 13.181], [-6.653, -3.291, 13.19], [-3.633, -4.343, 13.224], [-5.638, -5.211, 14.672], [-6.592, -7.939, 14.674], [-8.503, -4.316, 14.684], [-3.68, -8.853, 14.717], [-6.56, 1.146, 14.717], [-4.66, -2.473, 14.727], [-1.737, -3.402, 14.733], [-5.595, 3.901, 14.756], [-3.648, 0.229, 14.776], [-0.778, -0.667, 14.795], [-7.561, -1.542, 14.805], [-2.706, -6.116, 14.813], [-7.539, -6.129, 16.162], [-4.667, -7.03, 16.199], [-7.536, 2.98, 16.212], [-4.638, 2.076, 16.198], [-6.583, -3.406, 16.204], [-2.712, -1.588, 16.217], [-9.486, -2.501, 16.221], [-10.433, -5.208, 16.213], [-1.738, 1.186, 16.213], [-5.606, -0.655, 16.215], [-8.509, 0.272, 16.228], [-3.694, -4.297, 16.229], [-3.685, -8.861, 17.708], [-8.498, -4.314, 17.71], [-5.622, -5.215, 17.709], [-0.774, -0.654, 17.705], [-5.602, 3.902, 17.703], [-6.588, -7.951, 17.703], [-1.742, -3.394, 17.723], [-6.567, 1.167, 17.718], [-3.669, 0.256, 17.711], [-2.708, -6.132, 17.71], [-7.545, -1.576, 17.712], [-4.656, -2.481, 17.716], [-10.447, -5.214, 19.196], [-7.545, -6.136, 19.196], [-4.648, -7.041, 19.194], [-7.542, 2.994, 19.2], [-4.638, 2.08, 19.202], [-1.741, 1.168, 19.2], [-8.51, 0.254, 19.2], [-5.607, -0.656, 19.203], [-2.707, -1.57, 19.198], [-9.485, -2.49, 19.196], [-6.576, -3.395, 19.204], [-3.679, -4.305, 19.198], [-3.688, -8.867, 20.689], [-8.512, -4.313, 20.69], [-5.612, -5.225, 20.689], [-0.782, -0.653, 20.689], [-5.615, 3.907, 20.685], [-6.567, -7.962, 20.69], [-1.733, -3.393, 20.688], [-6.575, 1.17, 20.693], [-3.666, 0.254, 20.693], [-2.721, -6.13, 20.677], [-7.545, -1.57, 20.675], [-4.632, -2.481, 20.684]]}}, {"contact_face": "(100)", "contact_strains_percent": [5.9, -0.1], "area_angstrom2": 84.7, "formula": "Al95P57Ru45", "electron_barrier_eV": 0.92, "hole_barrier_eV": 1.33, "interface_energy_J_per_m2": 1.07, "k_mesh": [4, 2, 1], "largest_force_eV_per_angstrom": 0.048, "relaxation_settled": true, "thickest_mixed_layer_angstrom": 0.0, "contact_atoms": 86, "contact_atoms_over_3.6_angstrom_from_the_semiconductors": 50, "structure_from_the_learned_potential": {"lattice_angstrom": [[3.869, 5.472, 0.0], [-11.608, 5.472, 0.0], [0.482, 2.437, 40.269]], "species": ["Al", "Al", "Al", "Al", "Al", "Al", "Al", "Al", "Al", "Ru", "Ru", "Ru", "Ru", "Ru", "Ru", "Ru", "Ru", "Ru", "P", "P", "Al", "Al", "Al", "Al", "Al", "Al", "Al", "P", "Al", "Al", "Al", "P", "P", "P", "P", "Al", "P", "P", "P", "Al", "Al", "Al", "Al", "P", "Al", "Al", "Al", "Al", "P", "P", "P", "P", "Al", "P", "Al", "P", "Al", "P", "Al", "P", "Al", "P", "Al", "P", "Al", "P", "Al", "P", "Al", "P", "Al", "P", "Al", "P", "Al", "P", "Al", "P", "Al", "P", "Al", "P", "Al", "P", "Al", "P", "Al", "P", "Al", "P", "Al", "P", "Al", "P", "Al", "P", "Al", "P", "Al", "P", "Al", "P", "Al", "P", "Al", "P", "Al", "P", "P", "P", "Al", "P", "Al", "P", "Al", "Al", "Al", "Al", "P", "P", "Al", "P", "P", "Al", "P", "P", "Al", "Al", "Al", "Al", "P", "P", "P", "P", "Ru", "Ru", "Ru", "Ru", "Ru", "Ru", "Ru", "Ru", "Ru", "Al", "Al", "Al", "Al", "Al", "Al", "Al", "Al", "Al", "Ru", "Ru", "Ru", "Ru", "Ru", "Ru", "Ru", "Ru", "Ru", "Al", "Al", "Al", "Al", "Al", "Al", "Al", "Al", "Al", "Ru", "Ru", "Ru", "Ru", "Ru", "Ru", "Ru", "Ru", "Ru", "Al", "Al", "Al", "Al", "Al", "Al", "Al", "Al", "Al", "Ru", "Ru", "Ru", "Ru", "Ru", "Ru", "Ru", "Ru", "Ru"], "cartesian_positions_angstrom": [[-5.636, 7.589, -16.802], [-2.638, 6.974, -16.744], [-8.669, 8.178, -16.734], [-9.096, 5.164, -16.735], [-6.062, 4.534, -16.685], [3.374, 5.787, -16.688], [-0.097, 3.282, -16.654], [-3.065, 3.906, -16.635], [0.355, 6.403, -16.612], [1.68, 4.54, -15.252], [-7.309, 6.407, -15.22], [-6.841, 9.352, -15.194], [-10.397, 6.948, -15.176], [-1.445, 5.225, -15.118], [-3.937, 8.694, -15.13], [-4.897, 2.709, -15.075], [-4.394, 5.895, -15.06], [-1.865, 2.104, -14.716], [-5.747, 7.611, -14.027], [-2.577, 6.927, -13.938], [-8.652, 8.262, -13.95], [0.019, 3.384, -13.87], [-6.156, 4.607, -13.859], [-8.91, 5.113, -13.869], [-3.245, 4.068, -13.801], [0.386, 6.066, -13.697], [3.402, 5.596, -13.74], [-10.104, 6.766, -12.76], [-1.888, 2.585, -11.912], [-2.052, 7.993, -11.726], [-5.792, 8.303, -11.717], [-7.654, 4.204, -11.73], [-7.8, 9.65, -11.632], [-0.059, 4.294, -11.593], [-3.92, 3.878, -11.55], [1.854, 2.948, -11.179], [-5.76, 6.881, -9.784], [-1.885, 1.4, -9.787], [-1.994, 6.786, -9.688], [-3.894, 5.392, -9.715], [-7.686, 5.509, -9.709], [0.012, 5.559, -9.618], [-7.738, 10.945, -9.623], [-9.655, 6.814, -9.484], [-1.92, 2.754, -7.807], [-5.779, 8.211, -7.784], [-1.961, 8.19, -7.755], [-9.662, 8.212, -7.612], [-7.724, 4.127, -7.772], [-3.891, 4.079, -7.752], [0.018, 4.124, -7.731], [-7.725, 9.56, -7.71], [-7.72, 5.468, -5.807], [-5.792, 6.848, -5.834], [-3.873, 5.458, -5.811], [-1.945, 6.834, -5.812], [-0.004, 0.002, -5.791], [-9.666, 6.812, -5.741], [0.002, 5.489, -5.794], [-1.928, 1.389, -5.846], [-5.804, 8.208, -3.869], [-7.738, 4.104, -3.869], [-5.804, 2.736, -3.869], [-3.869, 4.104, -3.869], [1.935, 2.736, -3.869], [-7.738, 9.576, -3.869], [-1.935, 2.736, -3.869], [0.0, 4.104, -3.869], [-7.738, 5.472, -1.935], [-5.804, 6.84, -1.935], [-3.869, 5.472, -1.935], [-1.935, 6.84, -1.935], [0.0, 0.0, -1.935], [-9.673, 6.84, -1.935], [0.0, 5.472, -1.935], [-1.935, 1.368, -1.935], [-5.804, 8.208, 0.0], [-7.738, 4.104, 0.0], [-5.804, 2.736, 0.0], [-3.869, 4.104, 0.0], [1.935, 2.736, 0.0], [-7.738, 9.576, 0.0], [-1.935, 2.736, 0.0], [0.0, 4.104, 0.0], [-7.738, 5.472, 1.935], [-5.804, 6.84, 1.935], [-3.869, 5.472, 1.935], [-1.935, 6.84, 1.935], [0.0, 0.0, 1.935], [-9.673, 6.84, 1.935], [0.0, 5.472, 1.935], [-1.935, 1.368, 1.935], [-5.804, 8.208, 3.869], [-7.738, 4.104, 3.869], [-5.804, 2.736, 3.869], [-3.869, 4.104, 3.869], [1.935, 2.736, 3.869], [-7.738, 9.576, 3.869], [-1.935, 2.736, 3.869], [0.0, 4.104, 3.869], [-7.751, 5.481, 5.789], [-5.846, 6.874, 5.821], [-3.943, 5.465, 5.777], [-1.964, 6.754, 5.772], [0.034, 0.006, 5.839], [-9.656, 6.881, 5.843], [0.033, 5.464, 5.83], [-1.898, 1.365, 5.772], [-3.973, 3.941, 7.572], [-7.754, 4.037, 7.667], [-1.899, 2.836, 7.612], [0.075, 4.148, 7.832], [-5.849, 8.244, 7.773], [-7.72, 9.708, 7.897], [-9.589, 8.256, 7.806], [-2.038, 8.058, 7.722], [-4.016, 5.197, 9.502], [-7.691, 5.352, 9.592], [-5.778, 6.754, 9.597], [-1.983, 1.684, 9.603], [0.052, 5.671, 9.702], [-2.112, 6.593, 9.628], [-9.509, 6.871, 9.735], [-0.04, 0.29, 9.817], [-4.706, 3.908, 11.522], [-6.91, 4.189, 11.568], [-2.476, 2.929, 11.638], [-8.675, 7.544, 11.927], [-5.628, 7.012, 11.967], [-2.571, 6.508, 11.979], [-8.192, 10.496, 12.106], [0.363, 5.748, 12.154], [0.023, 2.66, 12.289], [-9.182, 4.606, 12.294], [-0.69, 7.614, 13.186], [-3.888, 8.323, 13.241], [1.677, 3.932, 13.254], [-1.227, 4.465, 13.251], [-7.387, 5.767, 13.285], [-6.957, 8.856, 13.284], [-1.655, 1.308, 13.316], [-4.276, 5.24, 13.324], [-10.416, 6.332, 13.354], [-2.55, 6.406, 14.84], [-6.014, 3.968, 14.845], [-5.584, 6.968, 14.873], [-3.032, 3.365, 14.878], [-8.617, 7.579, 14.924], [0.407, 5.752, 14.94], [-9.026, 4.526, 14.962], [3.434, 5.113, 14.982], [-0.036, 2.726, 14.978], [-0.867, 7.596, 16.26], [-3.859, 8.192, 16.272], [-1.318, 4.55, 16.294], [-7.304, 5.768, 16.298], [1.699, 3.926, 16.305], [-1.747, 1.503, 16.31], [-6.88, 8.78, 16.305], [-4.297, 5.169, 16.299], [-10.326, 6.364, 16.323], [-2.58, 6.378, 17.768], [-3.03, 3.333, 17.776], [0.394, 5.762, 17.784], [-5.575, 6.978, 17.771], [-6.014, 3.937, 17.762], [-8.605, 7.579, 17.784], [-9.019, 4.537, 17.779], [-0.031, 2.723, 17.793], [3.422, 5.147, 17.788], [-4.302, 5.157, 19.239], [-0.871, 7.588, 19.231], [-1.313, 4.543, 19.249], [-7.304, 5.762, 19.228], [-3.864, 8.196, 19.231], [-10.333, 6.366, 19.227], [-6.883, 8.802, 19.221], [-1.747, 1.5, 19.23], [1.697, 3.936, 19.224], [-2.578, 6.37, 20.703], [-3.031, 3.332, 20.709], [0.394, 5.759, 20.701], [-5.578, 6.977, 20.68], [-6.013, 3.932, 20.691], [-8.61, 7.585, 20.667], [-9.022, 4.543, 20.668], [-0.036, 2.725, 20.687], [3.418, 5.154, 20.676], [-4.293, 5.161, 22.181], [-0.862, 7.571, 22.19], [-1.32, 4.539, 22.227], [-7.303, 5.779, 22.146], [-3.87, 8.181, 22.175], [-10.337, 6.376, 22.127], [-6.892, 8.796, 22.123], [-1.746, 1.506, 22.146], [1.69, 3.936, 22.132]]}, "structure_relaxed_in_r2scan": {"lattice_angstrom": [[3.869, 5.472, 0.0], [-11.608, 5.472, 0.0], [0.506, 2.437, 40.277]], "species": ["Al", "Al", "Al", "Al", "Al", "Al", "Al", "Al", "Al", "Ru", "Ru", "Ru", "Ru", "Ru", "Ru", "Ru", "Ru", "Ru", "P", "P", "Al", "Al", "Al", "Al", "Al", "Al", "Al", "P", "Al", "Al", "Al", "P", "P", "P", "P", "Al", "P", "P", "P", "Al", "Al", "Al", "Al", "P", "Al", "Al", "Al", "Al", "P", "P", "P", "P", "Al", "P", "Al", "P", "Al", "P", "Al", "P", "Al", "P", "Al", "P", "Al", "P", "Al", "P", "Al", "P", "Al", "P", "Al", "P", "Al", "P", "Al", "P", "Al", "P", "Al", "P", "Al", "P", "Al", "P", "Al", "P", "Al", "P", "Al", "P", "Al", "P", "Al", "P", "Al", "P", "Al", "P", "Al", "P", "Al", "P", "Al", "P", "Al", "P", "P", "P", "Al", "P", "Al", "P", "Al", "Al", "Al", "Al", "P", "P", "Al", "P", "P", "Al", "P", "P", "Al", "Al", "Al", "Al", "P", "P", "P", "P", "Ru", "Ru", "Ru", "Ru", "Ru", "Ru", "Ru", "Ru", "Ru", "Al", "Al", "Al", "Al", "Al", "Al", "Al", "Al", "Al", "Ru", "Ru", "Ru", "Ru", "Ru", "Ru", "Ru", "Ru", "Ru", "Al", "Al", "Al", "Al", "Al", "Al", "Al", "Al", "Al", "Ru", "Ru", "Ru", "Ru", "Ru", "Ru", "Ru", "Ru", "Ru", "Al", "Al", "Al", "Al", "Al", "Al", "Al", "Al", "Al", "Ru", "Ru", "Ru", "Ru", "Ru", "Ru", "Ru", "Ru", "Ru"], "cartesian_positions_angstrom": [[-5.648, 7.594, -16.829], [-2.673, 6.984, -16.767], [-8.687, 8.172, -16.75], [-9.112, 5.166, -16.735], [-6.083, 4.543, -16.702], [3.351, 5.782, -16.701], [-0.134, 3.283, -16.667], [-3.088, 3.915, -16.652], [0.304, 6.419, -16.626], [1.648, 4.544, -15.273], [-7.327, 6.423, -15.249], [-6.87, 9.357, -15.229], [-10.448, 6.957, -15.185], [-1.477, 5.243, -15.145], [-3.967, 8.715, -15.198], [-4.932, 2.733, -15.128], [-4.41, 5.931, -15.072], [-1.908, 2.088, -14.691], [-5.757, 7.628, -14.005], [-2.561, 6.943, -13.882], [-8.67, 8.248, -13.987], [-0.024, 3.391, -13.91], [-6.198, 4.622, -13.886], [-8.905, 5.103, -13.872], [-3.294, 4.091, -13.811], [0.34, 6.036, -13.69], [3.388, 5.572, -13.743], [-10.099, 6.737, -12.758], [-1.892, 2.59, -11.93], [-2.056, 7.98, -11.694], [-5.774, 8.286, -11.702], [-7.642, 4.194, -11.72], [-7.776, 9.663, -11.634], [-0.036, 4.302, -11.623], [-3.908, 3.839, -11.533], [1.878, 2.951, -11.212], [-5.745, 6.877, -9.77], [-1.874, 1.394, -9.796], [-1.987, 6.773, -9.669], [-3.885, 5.375, -9.721], [-7.67, 5.507, -9.725], [0.022, 5.548, -9.626], [-7.726, 10.944, -9.632], [-9.64, 6.822, -9.516], [-1.915, 2.747, -7.817], [-5.767, 8.207, -7.779], [-1.958, 8.187, -7.754], [-9.648, 8.213, -7.634], [-7.716, 4.13, -7.777], [-3.884, 4.071, -7.751], [0.028, 4.118, -7.739], [-7.711, 9.563, -7.713], [-7.716, 5.466, -5.813], [-5.786, 6.847, -5.827], [-3.868, 5.453, -5.816], [-1.94, 6.834, -5.809], [0.002, 0.003, -5.795], [-9.661, 6.818, -5.753], [0.006, 5.484, -5.801], [-1.925, 1.388, -5.845], [-5.804, 8.208, -3.869], [-7.738, 4.104, -3.869], [-5.804, 2.736, -3.869], [-3.869, 4.104, -3.869], [1.935, 2.736, -3.869], [-7.738, 9.576, -3.869], [-1.935, 2.736, -3.869], [0.0, 4.104, -3.869], [-7.738, 5.472, -1.935], [-5.804, 6.84, -1.935], [-3.869, 5.472, -1.935], [-1.935, 6.84, -1.935], [0.0, 0.0, -1.935], [-9.673, 6.84, -1.935], [0.0, 5.472, -1.935], [-1.935, 1.368, -1.935], [-5.804, 8.208, 0.0], [-7.738, 4.104, 0.0], [-5.804, 2.736, 0.0], [-3.869, 4.104, 0.0], [1.935, 2.736, 0.0], [-7.738, 9.576, 0.0], [-1.935, 2.736, 0.0], [0.0, 4.104, 0.0], [-7.738, 5.472, 1.935], [-5.804, 6.84, 1.935], [-3.869, 5.472, 1.935], [-1.935, 6.84, 1.935], [0.0, 0.0, 1.935], [-9.673, 6.84, 1.935], [0.0, 5.472, 1.935], [-1.935, 1.368, 1.935], [-5.804, 8.208, 3.869], [-7.738, 4.104, 3.869], [-5.804, 2.736, 3.869], [-3.869, 4.104, 3.869], [1.935, 2.736, 3.869], [-7.738, 9.576, 3.869], [-1.935, 2.736, 3.869], [0.0, 4.104, 3.869], [-7.744, 5.476, 5.795], [-5.838, 6.873, 5.828], [-3.936, 5.462, 5.782], [-1.959, 6.759, 5.78], [0.044, 0.005, 5.844], [-9.647, 6.885, 5.844], [0.035, 5.466, 5.835], [-1.892, 1.362, 5.777], [-3.964, 3.926, 7.572], [-7.738, 4.034, 7.675], [-1.885, 2.825, 7.623], [0.081, 4.151, 7.83], [-5.835, 8.237, 7.786], [-7.702, 9.71, 7.899], [-9.578, 8.267, 7.8], [-2.03, 8.042, 7.748], [-4.016, 5.19, 9.494], [-7.7, 5.364, 9.591], [-5.773, 6.754, 9.616], [-1.96, 1.646, 9.602], [0.061, 5.649, 9.716], [-2.107, 6.569, 9.65], [-9.496, 6.893, 9.723], [0.005, 0.277, 9.828], [-4.675, 3.926, 11.532], [-6.935, 4.198, 11.559], [-2.46, 2.886, 11.611], [-8.693, 7.573, 11.914], [-5.634, 7.022, 11.977], [-2.582, 6.555, 11.998], [-8.204, 10.476, 12.115], [0.368, 5.749, 12.17], [-0.007, 2.681, 12.298], [-9.191, 4.581, 12.218], [-0.688, 7.637, 13.206], [-3.9, 8.334, 13.261], [1.668, 3.931, 13.277], [-1.244, 4.482, 13.244], [-7.406, 5.78, 13.283], [-6.976, 8.853, 13.282], [-1.672, 1.298, 13.332], [-4.278, 5.269, 13.344], [-10.443, 6.315, 13.303], [-2.542, 6.412, 14.836], [-6.015, 3.98, 14.824], [-5.6, 6.968, 14.859], [-3.02, 3.365, 14.872], [-8.642, 7.586, 14.908], [0.401, 5.751, 14.941], [-9.046, 4.542, 14.931], [3.424, 5.12, 14.979], [-0.045, 2.721, 14.962], [-0.869, 7.608, 16.253], [-3.866, 8.201, 16.255], [-1.325, 4.556, 16.294], [-7.314, 5.773, 16.292], [1.692, 3.925, 16.317], [-1.75, 1.501, 16.32], [-6.893, 8.786, 16.301], [-4.297, 5.167, 16.292], [-10.33, 6.362, 16.322], [-2.586, 6.392, 17.75], [-3.035, 3.334, 17.77], [0.39, 5.772, 17.774], [-5.576, 6.988, 17.748], [-6.018, 3.938, 17.748], [-8.605, 7.58, 17.77], [-9.021, 4.531, 17.762], [-0.045, 2.726, 17.782], [3.417, 5.15, 17.782], [-4.305, 5.173, 19.221], [-0.869, 7.588, 19.224], [-1.32, 4.552, 19.227], [-7.305, 5.768, 19.214], [-3.862, 8.201, 19.223], [-10.34, 6.374, 19.219], [-6.88, 8.803, 19.21], [-1.754, 1.502, 19.236], [1.69, 3.933, 19.212], [-2.571, 6.361, 20.694], [-3.032, 3.344, 20.7], [0.388, 5.74, 20.7], [-5.577, 6.984, 20.662], [-6.006, 3.935, 20.678], [-8.616, 7.601, 20.654], [-9.027, 4.548, 20.655], [-0.045, 2.744, 20.686], [3.413, 5.15, 20.67], [-4.299, 5.169, 22.148], [-0.856, 7.564, 22.161], [-1.327, 4.529, 22.217], [-7.304, 5.795, 22.094], [-3.866, 8.179, 22.139], [-10.338, 6.39, 22.094], [-6.89, 8.799, 22.095], [-1.754, 1.501, 22.134], [1.697, 3.934, 22.127]]}}], "notes_on_the_results": {"notes": ["the search could add or remove atoms at the chemical potentials given, as if from a reservoir, and the interface energy includes what that gained; had the two crystals been their only source, with pure elements left over, the same cells would give 1.48 J/m², or less if those elements reacted in turn"]}, "run_times": ["structure search with the learned potential PET-MAD, 6 runs (102 to 252 atoms): 381 to 1,189 s each on 16 vCPUs (AMD EPYC).", "r²SCAN relaxation in our DFT code, 3 runs (197 to 252 atoms): 178 to 702 s each on 16 vCPUs (AMD EPYC).", "r²SCAN single point in our DFT code (203 atoms): 1,595 s on 16 vCPUs (AMD EPYC).", "r²SCAN single point in our DFT code, 2 runs (197 to 252 atoms): 321 to 403 s each on 16 vCPUs (Intel Xeon)."]}